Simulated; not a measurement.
{"property": "XPS core-level shifts at a defect", "host": "monoclinic ZrO₂", "formula": "ZrO2", "space_group": "P2_1/c", "defect": "a vacancy of O", "symbol": "v_O(+2)", "charge": 2, "series": ["Core-level shifts of the host's atoms around native defects in monoclinic ZrO₂"], "method": "Every value is calculated by DFT, and not measured, in the plane-wave PAW program VASP 6.6.1. The cell has 144 sites, on a lattice from r²SCAN in our DFT code, with one mean-value k-point, a cutoff of 410 eV and the PAW files O and Zr_sv. The start is the lowest state of this charge in an earlier search of many sites, shapes and spins, in r²SCAN and HSE06. Its relaxation is in the meta-GGA r²SCAN, as a closed shell. That state's bonds, charges and core levels are used to choose at most three atoms, within 5.5 Å of the defect. On that structure, r²SCAN, the screened hybrid HSE06 and the GGA PBEsol give each one's binding energy as the difference of two total energies (ΔSCF), without and with a whole core hole. Its electron leaves the cell, the valence electrons relax, and the atoms and the other core electrons are held. The hole has no spin, and there is no spin–orbit coupling. Such an energy holds a constant of the PAW file, so only its shift is given, from a reference in the same supercell. Our own code aligns each cell with the perfect one by its far atoms' core levels, and takes out the potential of a charged defect's images, as Kumagai and Oba's point charges (Phys. Rev. B 89, 195205) in the crystal's calculated static permittivity. Bader charges are from critic2, with the smooth valence density summed in the whole density's basins, so they can differ from all-electron ones. The warm-ups start from neutral atoms' density, which in a charged cell draws a harmless warning from VASP's mixer (BRMIX).", "definitions": "A positive shift is to a higher binding energy. It's that between two peaks of one sample, with one Fermi level, in the limit of few defects. A defect that moves the Fermi level also moves all the peaks together, which isn't counted. A charged defect's own potential is counted, with no screening by free carriers or by a nearby defect of the other sign. The initial-state part is from the Kohn–Sham core level in the ground state, and the screening part is the rest, which is negative where the electrons screen the hole better than at the reference. The final state is the one that an SCF with a closed shell reached, and there are no satellites, widths or intensities. Few atoms lie beside a dilute defect, so a shift doesn't show that its peak could be seen. A small v is a vacancy.", "lab_check": "This method missed its lab check, whose mark was a mean miss of 25%. On 36 shifts of a host's atom with one or two known bonds changed, r²SCAN's mean miss was 0.63 eV, or 56% of the measured shifts' mean size (59% in HSE06 and 52% in PBEsol). Of the 34 that were measured at 0.3 eV or more, it gave 33 the right sign and 1 almost no shift, but it gave the smaller shift of Si–H in silicon the wrong sign. All are lines of O, C, Si, Ge or As, so no metal's line was checked, and none was measured at a lone defect in a bulk crystal. They are of the same bond at a surface, at an interface or in a film, where its strain, screening and charge differ. Our shift was too large in 13 of the 14 where our defect was charged (mostly O–H), and too small in 15 of the 22 where it was neutral. On 6 shifts between two forms of a guest, mostly in heavily doped or implanted samples, r²SCAN's mean miss was 2.55 eV (89%), with every sign right. Most of that miss is from two shifts in SiO₂ between forms of opposite charge, which it made about 2.5 times too large.", "known_error": "In our tests in r²SCAN, a cell about twice as large moved 35 shifts at 16 charged defects by a mean 0.02 eV (1.5% of their mean size) and at most 0.08, and 12 shifts at 6 neutral ones by a mean 0.04 eV (6%) and at most 0.15, at a deep defect in silicon. A cutoff of 600 eV with harder PAW files for the light elements moved 20 shifts by a mean 0.01 eV (0.7%). Like atoms' core levels in the perfect cells differ by up to 0.04 eV, and mostly by under 0.01, so a shift of under 0.1 eV means little. Searching 61 defects again, with three times the random moves, found a lower state at 7 of their 183 stable charges (4%).", "lines": [{"line": "Zr 3d", "atom": "Zr3", "which": "the Zr whose bonds the defect changes most, or one of several such, which is on or near a site of its own, 2.3 Å from the nearest part of the defect", "neighbours_in_r²SCAN": "6 O at 2.04 to 2.22 Å", "Bader_charge_in_r²SCAN_e": 2.61, "against": "the line of Zr in the perfect crystal", "shift_eV": {"r²SCAN": 0.48, "HSE06": 0.52, "PBEsol": 0.48}, "agreement_between_methods": "The three methods agree on the sign. They span 0.04 eV, or 8% of their mean size.", "parts_in_r²SCAN_eV": {"initial_state": 0.49, "screening": -0.01}, "alignment_and_images_included_in_r²SCAN_eV": 0.28, "reference_sites_in_r²SCAN": [{"neighbours": "7 O at 2.05 to 2.27 Å", "Bader_charge_e": 2.66}]}, {"line": "O 1s", "atom": "O1", "which": "of the O at and around the defect, the one with the largest initial-state shift, which is on or near a site of its own, 2.2 Å from the nearest part of the defect", "neighbours_in_r²SCAN": "4 Zr at 2.10 to 2.39 Å", "Bader_charge_in_r²SCAN_e": -1.38, "against": "the line of O on the same kind of site in the perfect crystal", "shift_eV": {"r²SCAN": 0.77, "HSE06": 0.8, "PBEsol": 0.71}, "shift_from_the_mean_line_of_all_its_sites_eV": {"r²SCAN": 1.0, "HSE06": 1.05, "PBEsol": 0.94}, "agreement_between_methods": "The three methods agree on the sign. They span 0.09 eV, or 12% of their mean size.", "parts_in_r²SCAN_eV": {"initial_state": 0.82, "screening": -0.05}, "alignment_and_images_included_in_r²SCAN_eV": 0.28, "reference_sites_in_r²SCAN": [{"is_this_atom's": true, "share": 0.5, "neighbours": "4 Zr at 2.15 to 2.27 Å", "Bader_charge_e": -1.36, "shift_from_the_mean_eV": 0.22}, {"share": 0.5, "neighbours": "3 Zr at 2.05 to 2.16 Å", "Bader_charge_e": -1.3, "shift_from_the_mean_eV": -0.22}]}], "structure_in_r²SCAN": {"shape": "A 3-fold site of O is empty. The empty site of O is of kind 2 of 2, which has 3 Zr at 2.05 to 2.16 Å in the perfect crystal.", "largest_force_eV_per_Å": 0.03, "triplet_above_the_closed_shell_at_this_structure_and_k_point_eV": 3.86, "nearest_and_most_shifted_atoms": {"columns": "atom, x, y and z (Å from the defect's middle), Bader charge (e), and initial-state shift (eV; O 1s and Zr 3d) from its own site in the perfect crystal, or for one of the defect's own atoms from its reference", "rows": ["O1 -1.971 0.439 -0.809 -1.38 +0.82", "Zr2 -1.307 1.687 0.810 +2.63 +0.44", "Zr3 1.937 -1.186 0.330 +2.61 +0.49", "Zr4 -0.782 -0.760 -2.060 +2.63 +0.38", "O5 0.945 -1.682 -1.483 -1.32 +0.63", "O6 -0.332 0.667 2.386 -1.32 +0.55", "O7 0.505 -2.447 1.046 -1.31 +0.45", "O8 0.548 2.510 0.910 -1.31 +0.48", "O9 0.425 0.820 -2.574 -1.31 +0.36", "O10 -1.813 -2.216 -0.722 -1.36 +0.33", "O11 2.413 0.354 1.680 -1.35 +0.43", "O12 2.795 0.437 -0.924 -1.36 +0.36", "O13 -2.797 0.422 1.728 -1.36 +0.30", "Zr14 -3.408 -1.102 0.305 +2.66 +0.37", "O15 -1.907 3.046 -0.696 -1.35 +0.39", "O16 -2.279 -2.138 1.922 -1.36 +0.30", "O17 3.341 -2.254 -0.694 -1.33 +0.64", "O18 -1.442 -2.172 -3.372 -1.34 +0.53", "Zr19 -2.983 1.976 -2.340 +2.66 +0.53", "O20 -2.292 3.080 1.944 -1.34 +0.70", "Zr21 2.152 -3.270 -2.345 +2.67 +0.53"]}, "primitive_cell_Å": ["5.1534 0.0000 -0.0098", "0.0000 5.2249 0.0000", "-0.8617 0.0000 5.2606"], "supercell_matrix": [[-1, -2, -1], [1, -2, 1], [-2, 1, 1]], "nearest_image_Å": 12.5}, "run_times": ["r²SCAN relaxation in VASP, with core levels and a triplet's single point (143 atoms): 890 s on 16 vCPUs (AMD EPYC).", "r²SCAN relaxation of the perfect cell in VASP, with core levels and Bader charges (144 atoms): 405 s on 16 vCPUs (AMD EPYC).", "r²SCAN single point in VASP, and its Bader charges in critic2, 2 runs (143 to 144 atoms): 312 to 350 s each on 16 vCPUs (AMD EPYC).", "r²SCAN single points without a core hole and with each, in VASP, from a semilocal warm-up, 3 runs (143 to 144 atoms): 577 to 836 s each on 16 vCPUs (AMD EPYC).", "HSE06 single point without a core hole, in VASP, from a semilocal warm-up, 2 runs (143 to 144 atoms): 879 to 1,351 s each on 16 vCPUs (AMD EPYC).", "HSE06 single point with a core hole, in VASP, from a semilocal warm-up, 5 runs (143 to 144 atoms): 1,098 to 1,271 s each on 16 vCPUs (AMD EPYC, Intel Xeon).", "PBEsol single points without a core hole and with each, in VASP, from a semilocal warm-up, 3 runs (143 to 144 atoms): 239 to 523 s each on 16 vCPUs (AMD EPYC, Intel Xeon).", "PBEsol single point without a core hole, in VASP, from a semilocal warm-up (144 atoms): 140 s on 16 vCPUs (AMD EPYC)."]}